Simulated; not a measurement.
{"formula": "Ca3La2Si4", "space_group": "P2_1/c", "property": "surface energy and band edges", "of": {"face": "(0 1 0)", "termination": "CaLa, with Si at 0.61 Å beneath it as cut"}, "method": {"name": "r²SCAN on a slab, with HSE06 for the band edges that are marked so", "program": "dft", "known_error": "In our tests on ten faces, ionisation energies were on average 0.4 eV off in HSE06 and 0.8 in r²SCAN, and up to 1.1 and 1.7 too low (MgO), and seven faces' affinities 0.3 and 0.4 eV off on average, and up to 0.9 and 1.2; the surface energy is untested."}, "notes": ["The slab is bare and stoichiometric. A learned potential (PET-OMat) chose its cut and starting positions, from which r²SCAN relaxed it, with its middle held. A reconstruction may have been missed."], "caution": "The crystal's structure or ground state is in some doubt; see the notes after the results.", "values": {"surface_energy_J_per_m2": 1.11, "ionisation_energy_eV": 2.49, "electron_affinity_eV": 2.25, "ionisation_energy_hse06_eV": 2.55, "electron_affinity_hse06_eV": 2.22, "gap_at_face_eV": 0.24, "tensile_surface_stress_averaged_over_directions_N_per_m": 0.8, "outer_atoms_move_out_from_slab_middle_A": {"Ca": -0.08, "La": -0.5}}, "structure": {"cell": {"a": 8.017, "b": 8.001, "c": 7.623, "beta": 105.13}, "sites": [["Ca", "2a", 0, 0, 0], ["Ca", "4e", 0.257, 0.1812, 0.7481], ["La", "4e", 0.2985, 0.6876, 0.9084], ["Si", "4e", 0.0098, 0.6088, 0.114], ["Si", "4e", 0.4238, 0.0248, 0.1175]], "relaxed_in": "r²SCAN", "starting_structure": "a calculated one from the Alexandria database", "slab": {"atoms": 54, "thickness_A": 24.0, "surface_cell": {"a": 7.62, "b": 8.02, "gamma": 74.9}}}, "ground_state": {"method": "r²SCAN", "program": "dft", "energy_above_hull_meV_per_atom": 6, "magnetic_order": "none"}, "notes_on_the_results": {"notes": ["The cut breaks 10.2 Ca–Si (3.00 to 3.24 Å) and 10.2 La–Si (3.16 to 3.24 Å) bonds per nm², besides 3.4 Ca–Ca (3.51 Å), 3.4 Ca–La (3.65 Å) and 3.4 La–La (3.94 Å) contacts, for the two new faces together.", "The remaining notes are on the crystal's structure and ground state.", "The crystal lies 6 meV per atom above another structure of this formula, one built by analogy with a form of Pr₂Sc₃Si₄, in space group Pnma.", "In r²SCAN, a gap as narrow as this crystal's is often half the real one, or less."]}, "run_times": {"this_property": ["The learned potential PET-OMat, first guess at the structure, which DFT may not use (18 atoms): 7 s on 4 vCPUs (AMD EPYC).", "The learned potential PET-OMat, screening and relaxations of candidate slabs, 3 runs (at most 128 atoms): from 51 s (1 face) to 6.3 min (15 faces) on 16 vCPUs (AMD EPYC), summing to 8.2 min.", "r²SCAN single point, 21 runs: from 8 s (18 atoms, 80 k-points) to 14 min (180 atoms, 20 k-points, cell with vacuum) on 16 vCPUs (Intel Xeon), summing to 63 min.", "r²SCAN single point, 2 runs: 42 s (18 atoms, 63 k-points) and 45 s (36 atoms, 6 k-points, cell with vacuum) on 4 vCPUs (Intel Xeon).", "r²SCAN relaxation in a fixed cell, 12 runs (cell with vacuum): from 20 s (36 atoms, 9 k-points, 5 steps) to 9.7 min (90 atoms, 16 k-points, 5 steps) on 16 vCPUs (Intel Xeon), summing to 34 min.", "r²SCAN relaxation in a fixed cell (180 atoms, 12 k-points, cell with vacuum, 5 steps): 8.0 min on 32 vCPUs (Intel Xeon).", "HSE06 single point with band energies, 3 runs (18 atoms, 36 k-points): from 35 s (bands at 7 k-points) to 63 s (bands at 17 k-points) on 32 vCPUs (Intel Xeon), summing to 2.4 min.", "r²SCAN single point with band energies, 2 runs (18 atoms, bands at 1 k-point): 23 s (36 k-points) and 23 s (40 k-points) on 4 vCPUs (Intel Xeon).", "r²SCAN single point with band energies, 3 runs (cell with vacuum): from 2.1 min (54 atoms, 16 k-points, bands at 20 k-points) to 23 min (180 atoms, 20 k-points, bands at 14 k-points) on 16 vCPUs (Intel Xeon), summing to 32 min.", "HSE06 single point, 5 runs (cell with vacuum): from 1.8 min (36 atoms, 6 k-points) to 17 min (108 atoms, 4 k-points) on 16 vCPUs (Intel Xeon), summing to 32 min.", "Together these used 51 vCPU-hours.", "These runs were for 5 cuts of its faces together."]}}